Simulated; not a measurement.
{"formula": "CdIn4As4Se", "space_group": "R3m", "property": "point defect", "of": {"defect": "N on Se's site"}, "method": {"name": "HSE06 supercell at one k-point, with the atoms held where r²SCAN+rVV10 left them after a search in PBEsol, and corrected for its size", "program": "VASP 6.6.1, with our DFT code for the band gap and the permittivities, and pydefect 0.10.1 for the correction"}, "notes": ["Only the nearest neighbours are listed, so longer bonds may be left out.", "A shallow level's depth isn't the hybrid's own, since the model takes its mass and permittivity from the study in r²SCAN."], "caution": "Some of these results are doubtful; see the notes after them.", "structure": {"cell": {"a": 4.299, "c": 52.852}, "sites": [["Cd", "3a", 0, 0, 0], ["In", "3a", 0, 0, 0.1983], ["In", "3a", 0, 0, 0.3986], ["In", "3a", 0, 0, 0.5978], ["In", "3a", 0, 0, 0.7984], ["As", "3a", 0, 0, 0.049], ["As", "3a", 0, 0, 0.2484], ["As", "3a", 0, 0, 0.4488], ["As", "3a", 0, 0, 0.8486], ["Se", "3a", 0, 0, 0.6474]], "relaxed_in": "r²SCAN+rVV10", "starting_structure": "a calculated one, made by putting other elements into a structure from the Materials Project or the Crystallography Open Database and relaxing it with the learned potential PET-OMat"}, "values": {"host_band_gap_eV": 0.43, "stable_charges": [0, -1], "transition_levels": [{"charges": "0/-1", "above_valence_band_eV": 0.04, "below_conduction_band_eV": 0.39, "kind": "shallow acceptor"}]}, "ground_state": {"method": "r²SCAN+rVV10", "program": "our DFT code", "energy_above_hull_meV_per_atom": 8, "magnetic_order": "none"}, "notes_on_the_results": {"notes": ["Charges from +1 to −1 were calculated, in a supercell of 70 atoms whose images lie 11.4 Å apart. There, at one mean-value k-point, away from Γ, VASP relaxed ten defect structures with PBEsol, and then, with r²SCAN+rVV10, the best at each charge that the defect held. A relaxation stops, often at its first step in the second functional, once it is predicted to gain under 4 meV more in the first or 8 meV in the second, and that gain is counted. One that runs out of steps may have up to 50 meV left. The size correction (after Kumagai and Oba) uses a static permittivity of 12.9 to 13.0 by axis, from our DFT code's perturbation theory with r²SCAN. That functional gives this crystal a direct gap of only 0.16 eV, so the permittivity is a rough one, from a coarse k-mesh that avoids the points of high symmetry.", "VASP then ran HSE06 on two of the defect's structures and on the perfect cell, with the atoms held. Those are the states that were stable in r²SCAN or might become so, and the hybrid hasn't tested any other charge. The valence-band top is the perfect cell's highest level, moved by r²SCAN's step from its k-point to the true top, and the gap of 0.4 eV is HSE06's by our DFT code.", "As the Fermi level rises through the gap, the defect's charge goes from 0 to −1. (0/−1) is shallow: no deeper state of its hole was found, and a hydrogen-like model with a calculated band mass of 0.5 free-electron masses binds it by roughly 0.041 eV. No positive state was found to be stable in the gap.", "Counting from the valence-band top, the study from r²SCAN+rVV10's energies, in the same gap, has (0/−1) shallow, about 0.041 eV from the valence-band top by a hydrogen-like model.", "At a charge of −1, it has 1 In at 2.13 Å and 3 Cd at 2.22 Å, where Se had 1 In at 2.62 Å and 3 Cd at 2.68 Å.", "In HSE06 some of the charge is in a band at a charge of 0, so that state is left out.", "These further numbers aren't settled. A state at a charge of 0 isn't counted, since some of the charge is in a band. If it is counted, then by HSE06's own states, at 0 and −1, (0/−1) lies 0.01 eV above the valence-band top. The energy of so spread a hole depends on the cell. At its one k-point, the perfect crystal's highest filled level lies 0.19 eV below the valence-band top, and the hole gains up to 0.07 eV by exchange with itself.", "The remaining notes are on the crystal's structure and ground state.", "In r²SCAN+rVV10, a gap as narrow as this crystal's is often half the real one, or less."], "on_the_method": {"known_error": "Only two deep acceptors' levels were checked, which were 0.06 and 0.13 eV deeper than measured."}}, "run_times": {"this_property": ["Our DFT code, r²SCAN single point, 2 runs (10 atoms): 9 s (49 k-points) and 22 s (169 k-points) on 4 vCPUs (AMD EPYC).", "Our DFT code, r²SCAN single point with band energies, 3 runs (10 atoms, 100 k-points): from 14 s (bands at 8 k-points) to 24 s (bands at 55 k-points) on 4 vCPUs (AMD EPYC), summing to 55 s.", "Our DFT code, HSE06 single point (10 atoms, 64 k-points): 96 s on 16 vCPUs (Intel Xeon).", "Our DFT code, HSE06 single point with band energies (10 atoms, 64 k-points, bands at 3 k-points): 1.9 min on 16 vCPUs (Intel Xeon 6975P-C).", "Our DFT code, r²SCAN single point with band energies (10 atoms, 100 k-points, bands at 4 k-points): 31 s on 4 vCPUs (Intel Xeon Platinum 8124M).", "Our DFT code, r²SCAN DFPT permittivity and Born charges with their ground state (10 atoms, 25 k-points): 6.9 min on 4 vCPUs (AMD EPYC).", "Our DFT code, r²SCAN DFPT Γ-point phonons with their ground state (10 atoms, 25 k-points): 43 min on 4 vCPUs (Intel Xeon Platinum 8488C).", "pydefect, finite-size charge corrections, 10 runs: 2 to 3 s each on 4 vCPUs (AMD EPYC), summing to 24 s.", "Its runs, timed or not, include those on the perfect crystal, and the semilocal search for the defect's structures."]}}